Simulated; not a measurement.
{"formula": "YbTe", "space_group": "Fm-3m", "property": "relaxed structure and ground state", "method": {"name": "PBE", "program": "VASP 6.6.1", "in_general": "The crystal is relaxed with density functional theory in VASP, a plane-wave PAW code, using PBE, a GGA functional, with spin. DFT starts from a learned potential's guess (PET-MAD or PET-OMat) where that lies near the starting structure, and from the starting structure too where the guess goes far. A few collinear magnetic orders are tried wherever a moment survives, and the relaxation keeps the starting symmetry unless such an order lowers it. All this is at 0 K, for perfectly ordered crystals, without zero-point energy, spin–orbit coupling, a Hubbard U or long-range dispersion forces. VASP gives the energies, forces and stresses, and our own optimiser moves the atoms and the cell, with the stress corrected for the finite cutoff."}, "caution": "Some of these results are doubtful; see the notes after them.", "structure": {"cell": {"a": 6.291}, "sites": [["Yb", "4a", 0, 0, 0], ["Te", "4b", 0.5, 0.5, 0.5]], "relaxed_in": "PBE", "starting_structure": "a measured one from the Crystallography Open Database", "before_relaxation": {"space_group": "Fm-3m", "cell": {"a": 6.366}, "sites": [["Yb", "4a", 0, 0, 0], ["Te", "4b", 0.5, 0.5, 0.5]]}}, "values": {"volume_Å3_per_atom": 31.12, "density_g_per_cm3": 8.02, "formation_energy_eV_per_atom": -1.515, "band_gap_eV": 0.0, "magnetic_order": "none"}, "measured": ["Measured at an unlisted temperature: a = 6.366 Å (Colloques Internationaux du Centre National de la Recherche Scientifique 157, 397, 1967; COD 1540129). The relaxed volume is 3.5% smaller."], "notes_on_the_results": {"notes": ["Relaxed YbTe: space group Fm-3m, 2 atoms in the primitive cell, 31.12 Å³ per atom, 8.02 g/cm³", "Neighbours: Yb has 6 Te at 3.15 Å [YbTe₆ octahedron]. Te has 6 Yb at 3.15 Å.", "Formation energy: −1.515 eV per atom, from fcc Yb (space group Fm-3m) and trigonal Te (space group P3_121).", "Magnetism: no moments. No lower state came from starting with parallel spins.", "Band gap (PBE): none, as the valence and conduction bands overlap, by at least 0.16 eV. The density of states at the Fermi level, averaged over about 0.1 eV, is 0.50 per eV per atom. But PBE puts ytterbium's filled 4f states too high, which often closes a gap. The electrons here nearly fill whole bands, so the real crystal may well be a semiconductor."], "on_the_method": {"caveats": ["The density of states at the Fermi level, averaged over about 0.1 eV, is 0.50 per eV per atom. But PBE puts ytterbium's filled 4f states too high, which often closes a gap."]}}, "run_times": {"this_calculation": ["VASP, PBE single point, 3 runs (2 atoms, light settings): from 8 s (9×9×9 k-mesh) to 20 s (9×9×9 k-mesh, spin-polarised) on 16 vCPUs, summing to 41 s.", "The learned potential PET-OMat, finite-difference Hessian to precondition DFT's relaxation, 2 runs (2 atoms): 7 to 11 s each on 4 vCPUs.", "VASP, PBE relaxation, 2 runs (2 atoms): 25 s (12×12×12 k-mesh, 2 steps) and 43 s (9×9×9 k-mesh, 3 steps) on 16 vCPUs.", "VASP, PBE single point with band energies (2 atoms, 9×9×9 k-mesh, bands at 72 k-points): 17 s on 16 vCPUs (AMD EPYC).", "Together these used 35 vCPU-minutes."]}}